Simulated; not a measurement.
{"material": "Fm-3m GdSb(100) on P4/nmm InBi(001)", "family": "joints between two conductors", "design": {"substrate": "InBi", "film": "GdSb", "fit": 1}, "method": "One abrupt interface between two stoichiometric slabs in vacuum, at 0 K, with the film strained to the substrate. Indices are on the axes of each space group's standard setting. Each crystal was relaxed beforehand in r²SCAN+rVV10 in VASP. The learned potential PET-MAD ranked its faces and endings, and with D3 chose the arrangement, and but for magnetic metals and some other magnets set the film's thinning and inner displacements and each slab's far face, which DFT holds as they are. r²SCAN+rVV10 in our DFT code (PAW, 480 eV, dipole correction) relaxed up to 6 Å on each side of the interface, and the same atoms of each slab alone, for up to three pairs of endings. The values are those of the pair with the highest work of separation less the cost of its two cuts, which is the potential's less what the bare slabs gain in DFT.", "check_against_measurements": {"summary": "The works were compared with published values for 30 pairs. The 6 pairs of solid elements, whose values rest on estimated surface energies, were 0.27 J/m² off (root mean square), but the 24 of a metal on a carbide, nitride or boride, mostly measured as liquid drops and then raised by 28% (the median by which the solid metals' calculated surface energies exceed their liquids' measured surface tensions), were 1.3 J/m² too high on average, and their differences hardly beat predicting none (1.15 against 1.26 J/m²). The work functions of 41 faces, nearly all of elements, were 0.31 eV off, and 0.11 eV too low on average. Works between other compounds, and the distance, are unchecked. About a fifth of the library was added after this comparison: most of its magnets, ordered alloys and semimetals, every crystal of over 24 atoms, and those with Pr, Nd or a noble gas.", "properties": {"work of separation": {"bar": "missed, with an error in a change of 1.18 J/m², against a bar of 0.45 and 1.44 for predicting no change", "least_change_taken_as_resolved": "1.45 J/m²"}, "contact potential": {"bar": "missed, with an error in a change of 0.41 eV, against a bar of 0.30 and 0.82 for predicting no change", "least_change_taken_as_resolved": "0.45 eV"}}}, "known_limit": "Where our DFT code holds a lanthanide's 4f shell in the core, it uses pslibrary's PAW files with an added f projector. That projector was set by agreement with VASP, so a repeat in VASP isn't wholly independent.", "warnings": ["The 4f electrons of Gd are held in the core, as for a trivalent atom, by pslibrary's PAW files with an added f projector that was set by agreement with VASP.", "Nothing tests how far the two crystals would react in time, or whether this interface could be grown. Other faces, endings or oxygen contents can give very different values."], "caution": "Some of these results are doubtful; see the notes after them.", "substrate": {"formula": "InBi", "space_group": "P4/nmm", "lattice_lengths_A": [4.867, 4.867, 5.165], "face": "(001)", "cells_in_the_ending": 1, "outer_planes_before_relaxing": "Bi, In₂ at 1.9 Å", "on_the_relaxed_bare_face": "each element's outermost atom lies at a depth of 0.0 Å for Bi and 1.8 Å for In", "bare_work_function_eV": 4.43}, "film": {"formula": "GdSb", "space_group": "Fm-3m", "lattice_lengths_A": [6.228, 6.228, 6.228], "face": "(100)", "cells_in_the_ending": 1, "outer_planes_before_relaxing": "GdSb, GdSb at 3.1 Å", "on_the_relaxed_bare_face": "each element's outermost atom lies at a depth of 0.0 Å for Sb and 0.2 Å for Gd", "note": "The lattice lengths are the unstrained crystal's, and the bare levels the strained film's.", "bare_work_function_eV": 4.12}, "fit": "5 cells of GdSb(100) on 4 of InBi(001), with [031] along [100], in 94.8 Å² and 88 atoms; the film is strained by −1.1% and −1.1% in the plane and +0.5% along its normal", "values": {"work_of_separation_J_per_m2": 0.46, "shortest_distance_across_A": 3.4, "contact_potential_eV": -0.31}, "standard_errors": {}, "definitions": {"work_of_separation_J_per_m2": "The energy to part the interface into two relaxed slabs, with the film still strained.", "shortest_distance_across_A": "The shortest distance between an atom of the substrate and one of the film.", "contact_potential_eV": "The film's work function less the substrate's, on the bare faces that join."}, "search": ["the learned potential PET-MAD, with D3's dispersion, relaxed 32 placings, and has a work of separation of 0.48 J/m² for this one", "InBi ends, before relaxing and in one cell of its face, in Bi, In₂ at 1.9 Å", "GdSb ends, before relaxing and in one cell of its face, in GdSb, GdSb at 3.1 Å", "the potential has no spin, and was given Y in place of Gd"], "other_endings": [], "bonding": "shortest distance across 3.40 Å (Sb–Bi, the film's atom first); contacts within 1.17 times their covalent radii and 0.7 Å of both atoms' shortest: Gd–Bi 4.2 per nm² at 3.42–3.45 Å", "structure": {"cell_A": [[9.735, 0.0, 0.0], [0.0, 9.735, 0.0], [0.0, 0.0, 40.32]], "symbols": "Bi In In Bi Bi In In Bi Bi In In Bi Bi In In Bi Bi In In Bi Bi In In Bi Bi In In Bi Bi In In Bi Bi In In Bi Bi In In Bi Bi In In Bi Bi In In Bi Gd Sb Gd Sb Gd Sb Gd Sb Gd Sb Gd Sb Gd Sb Gd Sb Gd Sb Gd Sb Gd Sb Gd Sb Gd Sb Gd Sb Gd Sb Gd Sb Gd Sb Gd Sb Gd Sb Gd Sb", "substrate_atoms": 48, "positions_from_the_learned_potential_A": [[0.01, 2.44, 7.05], [0.0, 0.0, 8.84], [2.45, 2.44, 8.84], [2.43, 0.0, 10.72], [0.0, 2.43, 12.05], [0.0, 0.0, 13.95], [2.43, 2.43, 13.95], [2.43, 0.0, 15.84], [9.72, 2.41, 17.19], [0.02, 0.02, 19.11], [2.49, 2.41, 18.97], [2.55, 9.72, 20.89], [0.01, 7.31, 7.05], [0.0, 4.87, 8.84], [2.45, 7.3, 8.84], [2.43, 4.87, 10.72], [0.0, 7.3, 12.05], [0.0, 4.87, 13.95], [2.43, 7.3, 13.95], [2.43, 4.87, 15.84], [9.73, 7.29, 17.27], [9.7, 4.84, 19.1], [2.44, 7.29, 19.13], [2.38, 4.73, 20.89], [4.88, 2.44, 7.05], [4.87, 0.0, 8.84], [7.31, 2.44, 8.84], [7.3, 0.0, 10.72], [4.87, 2.43, 12.05], [4.87, 0.0, 13.95], [7.3, 2.43, 13.95], [7.3, 0.0, 15.84], [4.91, 2.43, 17.04], [4.89, 0.05, 19.0], [7.26, 2.5, 19.03], [7.32, 0.14, 20.88], [4.88, 7.31, 7.05], [4.87, 4.87, 8.84], [7.31, 7.3, 8.84], [7.3, 4.87, 10.72], [4.87, 7.3, 12.05], [4.87, 4.87, 13.95], [7.3, 7.3, 13.95], [7.3, 4.87, 15.84], [4.82, 7.29, 17.18], [4.82, 4.82, 19.0], [7.26, 7.35, 19.07], [7.16, 4.96, 20.88], [8.74, 4.34, 33.01], [9.72, 7.26, 33.27], [9.72, 7.26, 30.1], [8.74, 4.34, 30.02], [8.75, 4.33, 26.94], [9.72, 7.26, 27.03], [9.72, 7.25, 24.04], [8.8, 4.32, 23.84], [0.95, 0.44, 33.01], [1.93, 3.36, 33.27], [1.93, 3.36, 30.1], [0.96, 0.44, 30.02], [0.96, 0.46, 26.94], [1.94, 3.37, 27.0], [1.96, 3.39, 23.93], [0.9, 0.46, 23.84], [4.85, 2.39, 33.01], [5.82, 5.31, 33.27], [5.82, 5.31, 30.1], [4.85, 2.39, 30.02], [4.85, 2.4, 26.88], [5.83, 5.31, 27.0], [5.84, 5.29, 23.94], [4.85, 2.4, 23.72], [6.79, 8.23, 33.01], [7.77, 1.42, 33.27], [7.77, 1.42, 30.1], [6.8, 8.23, 30.02], [6.79, 8.24, 26.94], [7.77, 1.42, 27.0], [7.75, 1.4, 23.93], [6.79, 8.18, 23.84], [2.9, 6.28, 33.01], [3.88, 9.21, 33.27], [3.88, 9.2, 30.1], [2.9, 6.28, 30.02], [2.92, 6.28, 26.94], [3.87, 9.21, 27.0], [3.86, 9.24, 23.93], [2.92, 6.35, 23.84]], "relaxed_positions_A": [[0.01, 2.44, 7.05], [0.0, 0.0, 8.84], [2.45, 2.44, 8.84], [2.43, 0.0, 10.72], [0.0, 2.43, 12.05], [0.0, 0.0, 13.95], [2.43, 2.43, 13.95], [2.43, 0.0, 15.84], [9.73, 2.43, 17.12], [-0.02, 0.03, 19.09], [2.47, 2.45, 18.98], [2.47, 9.77, 20.88], [0.01, 7.31, 7.05], [0.0, 4.87, 8.84], [2.45, 7.3, 8.84], [2.43, 4.87, 10.72], [0.0, 7.3, 12.05], [0.0, 4.87, 13.95], [2.43, 7.3, 13.95], [2.43, 4.87, 15.84], [9.74, 7.3, 17.22], [9.75, 4.84, 19.08], [2.46, 7.32, 19.09], [2.46, 4.83, 20.88], [4.88, 2.44, 7.05], [4.87, 0.0, 8.84], [7.31, 2.44, 8.84], [7.3, 0.0, 10.72], [4.87, 2.43, 12.05], [4.87, 0.0, 13.95], [7.3, 2.43, 13.95], [7.3, 0.0, 15.84], [4.88, 2.43, 17.01], [4.86, 0.04, 18.99], [7.27, 2.43, 18.99], [7.27, 0.04, 20.88], [4.88, 7.31, 7.05], [4.87, 4.87, 8.84], [7.31, 7.3, 8.84], [7.3, 4.87, 10.72], [4.87, 7.3, 12.05], [4.87, 4.87, 13.95], [7.3, 7.3, 13.95], [7.3, 4.87, 15.84], [4.86, 7.3, 17.12], [4.87, 4.83, 18.99], [7.27, 7.29, 19.08], [7.26, 4.85, 20.88], [8.75, 4.34, 33.1], [9.72, 7.26, 33.36], [9.72, 7.26, 30.19], [8.75, 4.34, 30.11], [8.75, 4.34, 27.02], [9.72, 7.26, 27.08], [9.72, 7.26, 24.06], [8.8, 4.32, 23.88], [0.96, 0.45, 33.1], [1.93, 3.37, 33.36], [1.93, 3.37, 30.19], [0.96, 0.45, 30.11], [0.96, 0.45, 27.02], [1.94, 3.37, 27.06], [1.96, 3.39, 23.97], [0.91, 0.46, 23.89], [4.85, 2.4, 33.1], [5.83, 5.32, 33.36], [5.83, 5.31, 30.19], [4.85, 2.4, 30.11], [4.86, 2.4, 26.97], [5.83, 5.31, 27.06], [5.85, 5.29, 23.98], [4.86, 2.4, 23.77], [6.8, 8.24, 33.1], [7.77, 1.42, 33.36], [7.78, 1.42, 30.19], [6.8, 8.24, 30.11], [6.8, 8.24, 27.02], [7.77, 1.42, 27.06], [7.75, 1.4, 23.98], [6.79, 8.19, 23.88], [2.9, 6.29, 33.1], [3.88, 9.21, 33.36], [3.88, 9.21, 30.19], [2.91, 6.29, 30.11], [2.92, 6.29, 27.02], [3.88, 9.21, 27.06], [3.86, 9.24, 23.98], [2.93, 6.34, 23.89]], "largest_force_eV_per_A": 0.02}, "notes_on_the_results": {"warnings": ["GdSb has few states at its Fermi level, which its faces, strain or doping can therefore move, and it's calculated without spin–orbit coupling.", "The calculated cell of InBi differs in shape from its measured one by over 5%, so the fit and the strains may not be the real crystal's."]}, "run_times": ["structure search with the learned potential PET-MAD and D3 (88 atoms): 99 s on 16 vCPUs (AMD EPYC).", "r²SCAN+rVV10 relaxation of a slab in our DFT code, 2 runs (40 to 88 atoms): 138 to 660 s each on 16 vCPUs (Intel Xeon).", "r²SCAN+rVV10 single point of a slab in our DFT code (88 atoms): 342 s on 60 vCPUs (AMD EPYC).", "r²SCAN+rVV10 relaxation of a slab in our DFT code (48 atoms): 45 s on 16 vCPUs (AMD EPYC).", "r²SCAN+rVV10 single point of a slab in our DFT code (48 atoms): 324 s on 16 vCPUs (Intel Xeon).", "r²SCAN+rVV10 single point of a slab in our DFT code (40 atoms): 248 s on 16 vCPUs (Intel Xeon)."]}